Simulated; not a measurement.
{"formula": "AsSeI", "space_group": "P2_1/c", "property": "the gap, split-off energies, and Rashba and valley splittings of an insulator", "method": {"name": "a study of the band edges with spin–orbit coupling, starting from the crystal as relaxed in r²SCAN+rVV10", "program": "dft", "settings": {"functional": "r2SCAN"}, "run_in": "r²SCAN with spin–orbit coupling", "as_run": ["The DFT code calculated the crystal again in r²SCAN with spin–orbit coupling, self-consistently and with no atom moved."], "in_general": "The DFT code finds the band edges self-consistently with spin–orbit coupling, on the ground state's structure. A Rashba or other linear coefficient is half the slope at which the spins' branches part, from where time reversal joins them. In r²SCAN, split-off energies lie typically 5% under the measurements in Carrier and Wei (arXiv:cond-mat/0403409). One giant Rashba splitting matches Sakano's photoemission (arXiv:1205.3005). The gaps are too narrow. The DFT code gives the levels and spins. Our own scripts take their differences and slopes, and take the crystal field out of a split-off energy by Hopfield's model."}, "notes": ["The DFT code calculated the crystal again in r²SCAN with spin–orbit coupling, self-consistently and with no atom moved.", "The crystal has an inversion, which with time reversal keeps every level twofold, so no band's spins are split."], "structure": {"cell": {"a": 8.903, "b": 4.097, "c": 13.001, "beta": 130.51}, "sites": [["As", "4e", 0.2207, 0.1269, 0.3616], ["Se", "4e", 0.0882, 0.5458, 0.1853], ["I", "4e", 0.3587, -0.0036, 0.0808]], "relaxed_in": "r²SCAN+rVV10", "starting_structure": "a measured one from the Crystallography Open Database"}, "values": {"band_gap_with_spin–orbit_coupling_in_r²SCAN_in_eV": 1.55, "split-off_energy_of_the_valence_edge_in_r²SCAN_in_eV": null, "spin_splitting_at_the_valence_edge_in_r²SCAN_in_meV": 0, "linear_coefficient_of_the_valence_edge's_spin_splitting_in_r²SCAN_in_eV_Å": 0, "share_of_Rashba's_pattern_in_the_valence_edge's_spins_in_r²SCAN_in_%": 0, "share_of_the_valence_edge's_spins_on_one_axis_in_r²SCAN_in_%": null, "overall_share_of_the_valence_edge's_spins_on_one_axis_in_r²SCAN_in_%": null, "split-off_energy_of_the_conduction_edge_in_r²SCAN_in_eV": null, "spin_splitting_at_the_conduction_edge_in_r²SCAN_in_meV": 0, "linear_coefficient_of_the_conduction_edge's_spin_splitting_in_r²SCAN_in_eV_Å": 0, "share_of_Rashba's_pattern_in_the_conduction_edge's_spins_in_r²SCAN_in_%": 0, "share_of_the_conduction_edge's_spins_on_one_axis_in_r²SCAN_in_%": null, "overall_share_of_the_conduction_edge's_spins_on_one_axis_in_r²SCAN_in_%": null, "valley_splitting_of_the_valence_edge_in_r²SCAN_in_meV": 0}, "notes_on_the_results": {"notes": ["Band gap with the coupling: 1.55 eV, indirect, from a point near k = (0.21, 0, −0.29) to a point near k = (0.52, 0, −0.09), against 1.60 eV without it. At the conduction edge's k-point the direct gap is only 49 meV wider. Here k is in the reciprocal axes of the conventional cell.", "Without the coupling, neither edge is a threefold level that lies clear of the other bands, so no split-off energy is given."]}, "run_times": {"this_calculation": ["r²SCAN single point, 2 runs (12 atoms): 16 s (30 k-points) and 32 s (108 k-points) on 4 vCPUs (Intel Xeon).", "r²SCAN single point with band energies (12 atoms, 30 k-points, bands at 85 k-points): 11 s on 16 vCPUs (AMD EPYC).", "r²SCAN single point with band energies (12 atoms, 30 k-points, bands at 22 k-points): 16 s on 4 vCPUs (AMD EPYC).", "r²SCAN+SOC single point with band energies (12 atoms, 30 k-points, with a search for the band edges over many further k-points): 11 min on 16 vCPUs (AMD EPYC).", "Together these used 3.0 vCPU-hours."]}}